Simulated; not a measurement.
{"formula": "CuBr", "space_group": "F-43m", "property": "the gap's shift by zero-point motion and by warming, and its slope", "method": {"name": "the gap with temperature, starting from the crystal as relaxed in r²SCAN", "program": "VASP 6.6.1; our DFT code; the learned potential PET-OMAD", "settings": {"functional": "r2SCAN"}, "run_in": "r²SCAN", "in_general": "Second-order perturbation theory (Allen, Heine and Cardona, non-adiabatic) shifts the ground state's band edges by PBEsol's or r²SCAN's harmonic phonons, corrected for long polar waves. Thermal expansion comes from a learned potential, which relaxes the crystal itself, and its effect from the ground state's method. Anharmonicity, spin–orbit coupling and excitons are omitted. PBE's zero-point shifts mostly lie within 25% of measured ones (Miglio and others, 2020), and slopes are usually too gentle. A run that names no functional takes r²SCAN where the tool allows that for the crystal, and otherwise PBEsol. In our tests on 15 crystals, r²SCAN's zero-point shifts were 40% over measured ones at the median. PBEsol's shifts are ABINIT's or Quantum ESPRESSO 7.5's, with our own pseudopotentials. r²SCAN's are VASP's, from displaced supercells. Our scripts join the sums and work out α, the expansion, supercells' force constants and, outside ABINIT, the longest waves."}, "values": {"zero-point_shift_of_the_gap_with_r²SCAN's_phonons_in_meV": null, "shift_of_the_gap_at_300_K_from_the_static_crystal's_with_r²SCAN's_phonons_in_meV": null, "change_of_the_gap_with_temperature_near_300_K_with_r²SCAN's_phonons_in_meV/K": null, "change_of_the_gap_with_temperature_near_300_K_at_a_fixed_lattice_with_r²SCAN's_phonons_in_meV/K": 0.087, "zero-point_shift_of_the_gap_at_a_fixed_lattice_with_r²SCAN's_phonons_in_meV": -34, "shift_of_the_gap_at_300_K_at_a_fixed_lattice_with_r²SCAN's_phonons_in_meV": -3, "band_gap_at_300_K_with_r²SCAN's_phonons_in_eV": null, "Fröhlich_coupling_α_of_the_more_strongly_coupled_carrier_with_r²SCAN's_phonons": 1.7}, "structure": {"cell": {"a": 5.656}, "sites": [["Cu", "4a", 0, 0, 0], ["Br", "4c", 0.25, 0.25, 0.25]], "relaxed_in": "r²SCAN", "starting_structure": "a measured one from the Crystallography Open Database"}, "notes_on_the_results": {"notes": ["The gap with temperature, by the non-adiabatic theory of Allen, Heine and Cardona in VASP, with r²SCAN's electrons and harmonic phonons in the ground state's own cell. Between the ground state's band edges this calculation has a gap of 0.89 eV.", "At a fixed lattice, zero-point motion moves the valence edge (at Γ) by +23 meV and the conduction edge (at Γ) by −11, and so the gap by −34. At 300 K these are −7, −10 and −3 meV.", "For comparison, the long-range field of polar phonons alone would bind a hole by 33 meV (α = 1.7, with ⟨√m⟩² = 1.2 electron masses), and an electron by 13 meV (α = 0.66, with ⟨√m⟩² = 0.19 electron masses). That is Fröhlich's αħω, with ε∞ = 5.1, ε₀ = 7.2 and a mean polar phonon of 20 meV. The Born charges and ε∞ are by perturbation theory in our DFT code, with r²SCAN.", "The phonons' mean energy is 14 meV. The atoms' root mean square displacements along one axis at 0 and 300 K are, in pm: Cu 6.4 and 20.2; Br 5.1 and 15.9.", "The thermal expansion is left out, since in the learned potential PET-OMAD, which relaxes the structure in place of DFT, some modes change so steeply with strain that the approximation fails by 300 K, as it does near a soft mode or in a very anharmonic crystal. Taken at face value it gives a mean linear coefficient of 9.6 × 10⁻⁶/K.", "Without the expansion there are no totals. At a fixed lattice, the gap changes by +0.087 meV/K near 300 K.", "The phonons were calculated in one supercell, of 54 atoms and with one wave vector for its electrons, and interpolated to a mesh of 28×28×28, with a correction for longer polar waves. Halving that mesh moves the shifts at 0 and 300 K by 11 and 8 meV, and the slope by 0.08 meV/K, so they are rough. The sum's broadening, of 20 meV, makes the polar phonons' part of the slope a tenth or two too steep. The interpolation has the atoms' dipoles but not their quadrupoles, which overstates the piezoelectric coupling to sound, and can steepen the gap's fall by a few hundredths of a meV/K. Cu moves so far that anharmonicity, which is left out, probably matters at 300 K. In CuCl and CuBr, Cu's part of the zero-point shift is measured to oppose the halogen's, so a small shift needn't mean that isotopes hardly move the gap. CuI's measured gap falls by 0.55 meV for each unit that Cu's mass gains (Cardona, arXiv:cond-mat/0108160)."]}, "run_times": {"this_calculation": ["Our DFT code, r²SCAN single point (2 atoms, 8×8×8 k-mesh): 3 s on 4 vCPUs (Intel Xeon).", "Our DFT code, r²SCAN DFPT permittivity and Born charges with their ground state (2 atoms, 8×8×8 k-mesh, 8×8×8 k-mesh for the field's response in a reduced basis): 91 s on 4 vCPUs (Intel Xeon).", "The learned potential PET-OMAD, relaxation, and quasi-harmonic phonons in supercells (2-atom unit cell): 22 s on 4 vCPUs (AMD EPYC)."]}}